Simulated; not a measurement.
{"formula": "Pb4SeS3", "space_group": "R-3m", "property": "refractive index and optical absorption", "method": {"name": "r²SCAN with spin–orbit coupling, by independent particles, with the shift that would give HSE06's gap without the coupling, and without excitons, local fields or phonons", "program": "dft"}, "notes": ["Optical spectrum by independent particles, in the DFT code with r²SCAN and spin–orbit coupling, on the structure that r²SCAN+rVV10 relaxed, without excitons, local fields or phonons. Each transition is smeared by 0.1 eV, which limits how well an onset is placed.", "The remaining notes are on the crystal's structure and ground state.", "The ground state's two gaps alone don't show whether spin–orbit coupling has inverted the bands.", "Without spin–orbit coupling, the gap in r²SCAN+rVV10 of a compound of Pb, Bi or Po can be far wider than the real one, as it is in PbTe and Bi₂Te₃.", "With spin–orbit coupling a gap in r²SCAN+rVV10 is usually too narrow, unless the bands are inverted, so it needn't be nearer the real one than the gap without."], "caution": "Some of these results are doubtful; see the notes after them.", "values": {"refractive_index_at_589_nm": null, "onset_of_direct_absorption_at_1_per_μm_eV": null}, "structure": {"cell": {"a": 4.237, "c": 41.518}, "sites": [["Pb", "6c", 0, 0, 0.1258], ["Pb", "6c", 0, 0, 0.3773], ["Se", "3a", 0, 0, 0], ["S", "3b", 0, 0, 0.5], ["S", "6c", 0, 0, 0.2485]], "relaxed_in": "r²SCAN+rVV10", "starting_structure": "a calculated one from the Materials Project"}, "ground_state": {"method": "r²SCAN+rVV10", "program": "dft", "energy_above_hull_meV_per_atom": 4, "magnetic_order": "none"}, "notes_on_the_results": {"notes": ["Since the unshifted direct gap with the coupling is so narrow, none of the figures in these notes is given as a value.", "Every transition is moved up by 0.16 eV, which without the coupling would make the least direct gap 0.78 eV, as in HSE06. The coupling narrows r²SCAN's least direct gap by 0.51 eV, to 0.11 eV, which the shift makes 0.27 eV. It narrows r²SCAN's band gap by 0.51 eV, and the same change turns the 0.78 eV in HSE06 into 0.27 eV.", "Averaged over polarisations, absorption reaches 1 per μm (10⁴ cm⁻¹) at 0.27 eV, which is at the band gap of 0.27 eV, and 10 per μm at 1.29 eV. At 589 nm (2.10 eV) it is 34 per μm.", "Up to 7 eV, the mean ε₂, smoothed by 0.1 eV, has a peak of 30 at 3.1 eV.", "With the ions held, the mean permittivity is 24.32 in the static limit, for a long-wave index of 4.93 and a birefringence of 0.009. At 589 nm the mean refractive index is 4.45 (4.45 across c and 4.46 along c), with a birefringence of 0.011. That photon's energy lies above the direct gap, so the index there is the real part of a complex one, and can change fast with the wavelength. The mean index rises by 0.2227 from 656 to 486 nm, for an Abbe number of 15.5, which doesn't count, since the crystal absorbs at or near those wavelengths.", "Sunlight (AM1.5G) offers 69.0 mA/cm² above the band gap of 0.27 eV, of which a film 500 nm thick on a mirror, with no reflection at its front, absorbs 68.2. With only the radiative loss of a perfect absorber with that gap, the film's efficiency would be 3.7%.", "Without the coupling, by the same functional and shift, absorption would reach 1 per μm at 0.93 eV, which is 0.15 eV above its band gap of 0.78 eV; at 589 nm the absorption would be 14 per μm and the index 4.68; the film's efficiency would be 22.1%.", "The shift exceeds the unshifted direct gap with the coupling, so the strength of the absorption near the edge is uncertain. With the coupling the unshifted direct gap is under 0.15 eV. In this sum one k-point at so narrow a gap stands for its whole cell of the mesh, or is missed, so the absorption near the edge and the permittivity can be out several times over."], "on_the_method": {"known_error": "Our tests don't cover a spectrum that fails its checks."}}, "run_times": {"this_property": ["r²SCAN single point, 2 runs (8 atoms): 4 s (49 k-points) and 4 s (196 k-points) on 4 vCPUs (Intel Xeon).", "r²SCAN single point with band energies, 2 runs (8 atoms, 121 k-points): 7 s (bands at 21 k-points) and 17 s (bands at 88 k-points) on 4 vCPUs (Intel Xeon 6975P-C).", "HSE06 single point with band energies (8 atoms, 100 k-points, bands at 2 k-points): 20 s on 16 vCPUs (AMD EPYC).", "r²SCAN+SOC single point with band energies (8 atoms, 100 k-points, with a search for the band edges over many further k-points): 22 s on 16 vCPUs (Intel Xeon).", "r²SCAN+SOC ground state and band symmetries (8 atoms, 6×6×6 k-mesh): 28 s on 16 vCPUs (Intel Xeon).", "r²SCAN+SOC single point with independent-particle optics (8 atoms, 256 k-points, 6,912-point k-mesh for the optics, 170 bands): 12 min on 16 vCPUs (Intel Xeon).", "r²SCAN single point with independent-particle optics (8 atoms, 256 k-points, 6,912-point k-mesh for the optics, 85 bands): 81 s on 16 vCPUs (Intel Xeon).", "r²SCAN single point with independent-particle optics (8 atoms, 169 k-points, 85 bands, k·p interpolation between the k-points): 39 s on 4 vCPUs (Intel Xeon).", "Together these used 3.8 vCPU-hours."]}}